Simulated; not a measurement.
{"step": "CH3C(CH2)CH3* → CH3C(CH)CH3* + H*", "face": "TaSi₂(10-12)", "about": "Part of a network of reactions for the thermal atomic layer deposition of TaSi2 on itself. The slab was cut from the crystal at rev-vdW-DF2's lattice (a = 4.800, c = 6.586 Å), and is 7.6 Å thick, with its lowest 52% of atoms held and Si outermost. In rev-vdW-DF2 it had the lowest surface energy of 24 endings of 6 low-index faces that aren't polar, each in its smallest cell, at chemical potentials midway between those of the film's equilibria with its two neighbouring solids. In rev-vdW-DF2's tests of this slab with Cl, CO and an adatom, a finer k-mesh than the energies' moved an energy of adsorption by up to 0.009 eV (0.6%), a wider cell (where the site was the same) by 0.01 eV (0.7%), and more held layers by 0.06 eV (3.8%), where the percentages are of those energies' mean size.", "method": "Plane-wave PAW DFT in our DFT code. rev-vdW-DF2 made the structures and vibrations, from starts that learned potentials proposed, and r²SCAN+rVV10, optB88-vdW and RPBE are single points on those structures. optB88-vdW is close kin to rev-vdW-DF2, so their agreement shows little, and RPBE has no dispersion, so it binds large fragments too weakly. A star marks what is adsorbed. Each fragment is alone in its cell on a clean face, where a film that grows is crowded and rough. Energies are electronic, with no zero-point energy unless they say so. The slab is Ta27Si60, with its lowest 45 atoms held, in a cell of 1.53 nm² by 25 Å, with a dipole correction. Its k-mesh is 2×2 shifted for structures and 3×3 shifted for energies, which are extrapolated from a Gaussian smearing of 0.2 eV. Each energy had a search for lower electronic states. rev-vdW-DF2's also tested for a magnet, and the other methods have spin only where it found one. Wavenumbers are with the slab held still, so by the reduced mass the stretch of a bond to one of its atoms is too low, by up to about half where that atom is much the lighter. Reactants and products are each at their lowest found, and apart, from runs that aren't among those timed here. Free molecules and solids were relaxed in rev-vdW-DF2 too, in cells and meshes of their own, and each method has one cutoff for them and the slab. Atoms count as bonded within 1.22 times the sum of their covalent radii plus 0.1 Å, and hollows of different stacking aren't told apart.", "search": "The learned potential PET-MAD began 18 scans and 40 guesses with the bonds half made, and refined the lowest, which it also tried at 24 other places. Another learned potential climbed from 32 copies of the lowest tops. DFT tried 3 of the lowest paths, and a lower one may exist. Moves between sites and conformers are taken to be faster than the step. One calculator jumped between all these structures, which is the likely cause of any warning on its trajectory's energy.", "known_errors": ["Against 15 barriers of small molecules on Ru, Rh, Ir and NiAl, derived from measurements (three are those of functionals that match molecular beams, one of them RPBE), the mean absolute error was 0.41 eV (46% of the mean size) in rev-vdW-DF2, 0.50 (55%) in r²SCAN+rVV10, 0.35 (39%) in optB88-vdW and 0.16 (18%) in RPBE. On average rev-vdW-DF2 put the 7 from the gas 0.56 eV (77%) too low, the 5 splittings on the surface 0.29 eV (31%) too low and the 3 recombinations 0.28 eV (22%) too high. In rev-vdW-DF2, 29 differences between them of over 0.2 eV (0.87 on average) were 58% off, and 86% had the right sign. So rev-vdW-DF2 missed our pass mark (0.2 eV and 25%, with differences under 50% off and 85% right in sign). RPBE met it. Trends between faces are barely tested. No measured case had a halogen, a precursor or a large ligand, or was on Mo or a silicide.", "A random 162 steps were searched again on PET-MAD alone, about three times as hard and from another seed. In rev-vdW-DF2 its top was over 0.1 eV lower (about 14% of a typical barrier) in 24, and that much higher in 11. Only 10 of the lower ones were converged saddles that lead to the products, and those were at most 0.5 eV lower.", "As a test of the program alone, VASP made r²SCAN+rVV10 single points on the same structures for 1099 steps of smaller fragments without spin. Its barriers differed from our DFT code's by a mean 0.004 eV (0.6% of their mean size), and by at most 0.03."], "outcome": "The top is a saddle that was converged on DFT's forces, with a negative curvature along its mode. DFT relaxations from its two sides gave the structures before and after it. Those could stop at 0.05 eV/Å, so either may be a shelf and no true minimum.", "top_above_the_reactants_eV": {"rev-vdW-DF2": 0.73, "r²SCAN+rVV10": 0.83, "optB88-vdW": 0.76, "RPBE": 0.74, "range": "0.10 eV, 13% of their mean size (0.10 eV without RPBE)"}, "top_above_the_free_molecule_eV": {"rev-vdW-DF2": -0.2, "r²SCAN+rVV10": -0.29, "optB88-vdW": -0.14, "RPBE": 0.9, "range": "1.19 eV, 311% of their mean size (0.15 eV without RPBE)", "signs": "differ, but only by RPBE's"}, "reaction_energy_eV": {"rev-vdW-DF2": -0.16, "r²SCAN+rVV10": -0.19, "optB88-vdW": -0.16, "RPBE": -0.18, "range": "0.03 eV, 17% of their mean size (0.03 eV without RPBE)", "signs": "agree"}, "rates": {"about": "By transition-state theory, at kT/h over the highest in free energy of the top and the two sides, with no tunnelling, diffusion or count of equivalent paths. Where two fragments meet, a constant is per site, and is to be multiplied by both coverages. The adsorbate's atoms vibrate harmonically on a rigid slab, with imaginary modes and those under 50 cm⁻¹ raised to that, which understates the entropy of what is loosely bound.", "°C": [200, 300, 400], "forward": {"rev-vdW-DF2_zero_point_change_to_the_top_eV": -0.14, "rev-vdW-DF2_prefactor_over_the_top_at_300_°C_per_s": "7.9e+12", "log10_rate_constant_per_s": {"rev-vdW-DF2": [6.6, 7.8, 8.6], "r²SCAN+rVV10": [5.5, 6.8, 7.8], "optB88-vdW": [6.2, 7.4, 8.3], "RPBE": [6.4, 7.6, 8.5], "range": [1.1, 1.0, 0.8], "range_without_RPBE": [1.1, 1.0, 0.8]}}, "backward": {"rev-vdW-DF2_zero_point_change_to_the_top_eV": -0.05, "rev-vdW-DF2_prefactor_over_the_top_at_300_°C_per_s": "1.9e+12", "log10_rate_constant_per_s": {"rev-vdW-DF2": [3.4, 4.9, 6.1], "r²SCAN+rVV10": [1.9, 3.8, 5.1], "optB88-vdW": [3.0, 4.6, 5.8], "RPBE": [2.9, 4.6, 5.7], "range": [1.5, 1.1, 1.0], "range_without_RPBE": [1.5, 1.1, 1.0]}}, "from_the_gas": {"about": "Of an ideal gas that is trapped at every collision, and then either leaves or takes this step, on 15 sites a nm².", "collisions_per_site_and_s_at_10_Pa": [11000.0, 9800.0, 9000.0], "log10_chance_per_collision": {"rev-vdW-DF2": [-2.0, -2.5, -2.8], "r²SCAN+rVV10": [-1.1, -1.7, -2.2], "optB88-vdW": [-2.6, -3.0, -3.2], "RPBE": [-13.7, -12.2, -11.0], "range": [12.6, 10.5, 8.8], "range_without_RPBE": [1.5, 1.3, 1.0]}}}, "in_rev-vdW-DF2": {"apart": {"CH3C(CH2)CH3*": "C to 1 Si (×2)", "CH3C(CH)CH3*": "C to 1 Si and 1 Ta", "H*": "H to 1 Si and 1 Ta"}, "along_the_path": {"before": {"eV_against_the_top_on_the_structures_mesh": -0.69, "parting_C1–H2_Å": 1.15, "bonded": "C to 1 Si and 1 Ta; H to 1 Ta; C to 1 Si"}, "top": {"eV_against_the_top_on_the_structures_mesh": 0.0, "parting_C1–H2_Å": 1.76, "bonded": "C to 1 Si and 1 Ta; H to 1 Ta; C to 1 Si"}, "after": {"eV_against_the_top_on_the_structures_mesh": -0.32, "parting_C1–H2_Å": 2.6, "bonded": "C to 1 Si and 1 Ta; H to 1 Si and 1 Ta; C to 1 Si"}}, "at_the_top": {"bonds_to_the_slab_Å": {"C1–Si(s)": [1.89], "C1–Ta(s)": [2.46], "H2–Ta(s)": [1.85], "C4–Si(s)": [1.99]}, "own_bonds_Å": {"C1–C4": 1.53, "C4–C5": 1.53, "C4–C9": 1.53}, "bader_charge_e": -1.55, "bader_charges_e": {"C1": -0.9, "C4": -0.47, "C5": 0.02, "C9": 0.02}, "work_function_eV": {"clean": 4.94, "with_it": 4.6}, "d_band_centre_of_the_bonded_atoms_when_clean_eV": 0.61, "largest_move_of_a_slab_atom_Å": 0.07, "wavenumbers_cm-1": "890i 96 135 177 226 242 273 290 374 419 484 555 622 804 919 926 938 979 1046 1096 1143 1153 1341 1361 1418 1421 1437 1441 1638 2899 2902 2932 2968 2974 2992 3001", "structure_Å": "C1 0.00 0.00 0.89; H2 -0.97 -1.43 0.51; H3 -0.87 0.24 1.52; C4 1.15 -0.69 1.64; C5 0.61 -1.73 2.64; H6 -0.04 -2.47 2.15; H7 1.43 -2.26 3.14; H8 0.01 -1.21 3.41; C9 2.07 0.28 2.38; H10 2.48 1.05 1.72; H11 1.51 0.79 3.18; H12 2.92 -0.26 2.84; Ta(s) -0.39 -1.19 -1.23; Si(s) 0.45 1.35 -0.36; Si(s) 1.93 -1.64 0.07"}}, "notes": ["In RPBE the reactant lies above the free molecule at this structure, so that method's rates here mean little.", "No barrier was sought between the gas and its adsorbed state."], "run_times": ["a search for a fragment's poses with the learned potential PET-MAD (99 atoms): 440 s on 16 vCPUs (AMD EPYC).", "a search for a step's saddles with the learned potential PET-MAD (99 atoms): 1,091 s on 16 vCPUs (Intel Xeon).", "rev-vdW-DF2 search for a saddle and its ends in our DFT code, with the learned potential PET-MAD choosing the steps (99 atoms): 2,660 s on 16 vCPUs (Intel Xeon).", "rev-vdW-DF2 relaxation of a slab in our DFT code (87 atoms): 36 s on 16 vCPUs (AMD EPYC).", "rev-vdW-DF2 single point on a slab in our DFT code, with a search for lower electronic states, 3 runs (87 to 99 atoms): 24 to 749 s each on 16 vCPUs (AMD EPYC, Intel Xeon).", "r²SCAN+rVV10 single point on a slab in our DFT code, with a search for lower electronic states, 2 runs (87 to 99 atoms): 135 to 340 s each on 16 vCPUs (AMD EPYC, Intel Xeon).", "optB88-vdW single point on a slab in our DFT code, with a search for lower electronic states, 2 runs (87 to 99 atoms): 43 to 294 s each on 16 vCPUs (AMD EPYC, Intel Xeon).", "RPBE single point on a slab in our DFT code, with a search for lower electronic states, 2 runs (87 to 99 atoms): 48 to 88 s each on 16 vCPUs (AMD EPYC).", "searches for saddles and their ends with a learned potential, and not DFT (99 atoms): 20 s on one shared H100.", "rev-vdW-DF2 force constants of an adsorbate by finite differences in our DFT code, 2 runs (99 atoms): 840 to 1,174 s each on 16 vCPUs (AMD EPYC, Intel Xeon)."]}